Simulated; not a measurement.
{"formula": "Ba3Si2B6O16", "space_group": "P-1", "property": "point defect", "of": {"defect": "Si on B's site", "site": ["B", "2i", 0.3167, 0.7597, 0.296]}, "method": {"name": "DD-RSH-CAM supercell at one k-point, with the atoms held where r²SCAN left them after a search in PBEsol, and corrected for its size", "program": "VASP 6.6.1, with our DFT code for the band gap and the permittivities, and pydefect 0.10.1 for the correction"}, "notes": ["Only the nearest neighbours are listed, so longer bonds may be left out.", "The remaining notes are on the crystal's structure and ground state.", "The gap in r²SCAN is typically 20 to 30% too narrow, by our tests."], "caution": "Some of these results are doubtful; see the notes after them.", "structure": {"cell": {"a": 5.032, "b": 7.572, "c": 8.547, "alpha": 77.17, "beta": 77.73, "gamma": 87.36}, "sites": [["Ba", "1a", 0, 0, 0], ["Ba", "2i", 0.1211, 0.5798, 0.7341], ["Si", "2i", 0.2589, 0.1738, 0.5595], ["B", "2i", 0.3167, 0.7597, 0.296], ["B", "2i", 0.469, 0.3047, 0.9755], ["B", "2i", 0.4787, 0.0916, 0.253], ["O", "2i", 0.0287, 0.7267, 0.3888], ["O", "2i", 0.2003, 0.3242, 0.9943], ["O", "2i", 0.2786, 0.972, 0.6724], ["O", "2i", 0.2847, 0.1783, 0.3665], ["O", "2i", 0.3551, 0.6391, 0.1784], ["O", "2i", 0.3655, 0.9451, 0.2048], ["O", "2i", 0.4041, 0.7715, 0.8954], ["O", "2i", 0.4987, 0.7057, 0.4147]], "relaxed_in": "r²SCAN", "starting_structure": "a measured one from the Crystallography Open Database"}, "values": {"host_band_gap_eV": 9.62, "stable_charges": [1, -1, -3], "transition_levels": [{"charges": "+1/-1", "above_valence_band_eV": 7.16, "below_conduction_band_eV": 2.46}, {"charges": "-1/-3", "above_valence_band_eV": 8.43, "below_conduction_band_eV": 1.19}]}, "ground_state": {"method": "r²SCAN", "program": "our DFT code", "energy_above_hull_meV_per_atom": 0, "magnetic_order": "none"}, "notes_on_the_results": {"notes": ["Charges from +1 to −3 were calculated, in a supercell of 108 atoms whose images lie 10.6 Å apart. There, at one mean-value k-point, away from Γ, VASP relaxed 21 defect structures with PBEsol, and then, with r²SCAN, the best at each charge that the defect held. A relaxation stops, often at its first step in the second functional, once it is predicted to gain under 4 meV more in the first or 8 meV in the second, and that gain is counted. One that runs out of steps may have up to 50 meV left. The size correction (after Kumagai and Oba) uses a static permittivity of 7.6 to 8.7 by axis. Of three sites it is on the one that is lowest at a charge of +1, by 0.30 and 0.97 eV in PBEsol. Its other charges were started only there, and on another site its levels may differ.", "VASP then ran DD-RSH-CAM on five of the defect's structures and on the perfect cell, with the atoms held. Those are the states that were stable in r²SCAN or might become so, and the hybrid hasn't tested any other charge. The valence-band top is the perfect cell's highest level, moved by r²SCAN's step from its k-point to the true top, and the gap of 9.6 eV is DD-RSH-CAM's by our DFT code. DD-RSH-CAM's share of exact exchange falls from 100% at short range to 34% at long range, which is the inverse of the crystal's electronic permittivity, and is half way between at 0.3 Å.", "As the Fermi level rises through the gap, the defect's charge goes from +1 to −1, then −3. (+1/−1) lies 7.16 eV above the valence-band top and 2.46 eV below the conduction-band bottom. It takes more than one electron at once (negative U), and there the charge 0 lies 0.61 eV higher. (−1/−3) lies 8.43 eV above the valence-band top and 1.19 eV below the conduction-band bottom. It takes more than one electron at once (negative U), and there the charge −2 lies 0.12 eV higher.", "Counting from the valence-band top, the study from r²SCAN's energies, in HSE06's gap of 7.4 eV, has (+1/−1) at 5.28 eV; (−1/−2) at 6.75 eV; (−2/−3) at 7.01 eV. That puts (+1/−1) 2.09 eV, (−1/−2) 0.62 eV and (−2/−3) 0.36 eV below HSE06's conduction-band bottom.", "At a charge of +1, it has 4 O at 1.61 Å, where B had 4 O at 1.45 to 1.50 Å. At a charge of −1, it has 4 O at 1.70 to 1.76 Å, where B had 4 O at 1.45 to 1.50 Å, and lies 0.4 Å off the site, and one O atom has moved 0.9 Å off its site. At a charge of −3, it has 4 O at 1.65 to 1.78 Å, where B had 4 O at 1.45 to 1.50 Å, and lies 0.5 Å off the site, and 2 O atoms have moved 0.9 to 1.1 Å away from the defect's site.", "At a charge of −3, DD-RSH-CAM leaves a force of 0.7 eV/Å, net of any in the perfect cell, on an atom, so that state might gain up to some tenths of an eV by relaxing.", "In the study in r²SCAN, the last electron at a charge of −3 is bound hardly more deeply, if at all, than one that traps itself in the perfect crystal, which gains perhaps 1.58 eV with its self-interaction avoided. So it may belong or pass to the host, and that charge may not be stable. In our tests on nine oxides of Zn, Cd or main-group metals, DD-RSH-CAM's gap was always wider than the measured one, by 0.7 eV on average. So this gap may be too wide, and levels may lie nearer one edge or both than is given."], "on_the_method": {"known_error": "This sort of defect wasn't checked systematically, but donors' levels deeper than 0.1 eV were 0.4 eV from measured ones on average, and anion vacancies' 0.2 eV."}}, "run_times": {"this_property": ["Our DFT code, r²SCAN DFPT permittivity and Born charges with their ground state (27 atoms, 36 k-points, further k-points of its own for the field's response): 19 s on 16 vCPUs (AMD EPYC).", "Our DFT code, RPA@r²SCAN dielectric matrix at one q-point with its ground state (27 atoms, 2 k-points, 1,294 empty bands, 150 eV screening cutoff): 26 s on 16 vCPUs (Intel Xeon).", "Our DFT code, DD-RSH-CAM single point (27 atoms, 24 k-points): 2.8 min on 16 vCPUs (Intel Xeon).", "Our DFT code, DD-RSH-CAM's screened stand-in single point with band energies (27 atoms, 24 k-points, bands at 3 k-points): 4.5 min on 16 vCPUs (Intel Xeon).", "Our DFT code, r²SCAN single point (27 atoms, 36 k-points): 5 s on 16 vCPUs (AMD EPYC).", "Our DFT code, HSE06 single point with band energies (27 atoms, 24 k-points, bands at 3 k-points): 3.8 min on 16 vCPUs (Intel Xeon).", "Our DFT code, r²SCAN single point with band energies (27 atoms, 72 k-points, bands at 4 k-points): 12 s on 16 vCPUs (Intel Xeon).", "Our DFT code, r²SCAN DFPT Γ-point phonons, permittivity and Born charges with their ground state (27 atoms, 36 k-points, further k-points of its own for the field's response): 5 s on one H100 GPU.", "pydefect, finite-size charge corrections, 27 runs: 2 to 3 s each on 4 vCPUs, summing to 57 s.", "Its runs, timed or not, include those on the perfect crystal, and the semilocal search for the defect's structures."]}}